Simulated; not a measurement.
{"material": "amorphous Mo₇₆Fe₁₅N₉", "nominal_atomic_percent": {"Fe": 15.0, "Mo": 76.0, "N": 9.0}, "how_its_cells_were_made": "The learned potential PET-OMat-S 1.0 cooled 6 melts of about 100 atoms (starting temperature 3100 to 3500 K) at 69 to 230 K/ps, with its pressure corrected to DFT's, to 45% of their starting temperature, and then to 300 K in a few ps. VASP, in r²SCAN at one k-point, with collinear spin from a ferromagnetic start, then relaxed each glass's atoms and volume at 0 K. Springs keep nitrogen atoms from pairing while a cell is hot, so a real melt might lose that nitrogen as gas. So fast a quench leaves more disorder than a real glass has, and the composition may really crystallise or unmix.", "cell": "Number 4 of 6. One cell's values scatter about the glass's.", "atoms_in_the_cell": {"Fe": 15, "Mo": 77, "N": 10}, "structure": {"method": "A learned potential's quench, relaxed in r²SCAN by VASP.", "cubic_cell_side_angstrom": 11.356, "positions_angstrom": {"Fe": [[1.7, 7.99, 8.12], [0.6, 4.6, 1.66], [10.55, 7.21, 2.54], [2.64, 2.44, 11.26], [5.01, 6.34, 10.3], [0.84, 9.11, 10.12], [0.4, 8.91, 6.46], [10.15, 5.66, 0.0], [7.2, 4.38, 2.33], [3.25, 0.98, 1.82], [4.8, 10.22, 0.9], [10.36, 10.79, 11.24], [4.53, 0.14, 7.04], [8.35, 6.33, 9.88], [0.65, 5.23, 4.26]], "Mo": [[6.51, 1.28, 5.63], [5.72, 0.7, 2.76], [6.99, 4.83, 11.22], [9.77, 1.09, 5.08], [2.43, 10.35, 8.34], [10.55, 6.95, 5.47], [9.89, 1.91, 10.45], [2.37, 7.01, 5.91], [2.63, 10.94, 11.21], [1.22, 7.21, 0.82], [7.29, 3.74, 6.09], [5.23, 10.2, 9.59], [10.7, 9.82, 4.1], [4.57, 3.05, 6.96], [5.18, 10.35, 4.94], [8.2, 6.41, 6.72], [8.18, 3.34, 9.22], [4.71, 3.25, 1.43], [8.19, 9.08, 9.83], [6.59, 8.34, 5.78], [0.66, 5.46, 7.1], [3.36, 10.17, 3.02], [0.84, 2.83, 5.49], [4.23, 8.72, 7.16], [6.74, 6.13, 4.12], [7.88, 10.76, 3.88], [8.08, 2.51, 3.66], [6.78, 10.34, 7.4], [3.77, 1.38, 4.55], [0.46, 3.65, 10.7], [9.15, 5.17, 3.85], [10.23, 4.85, 8.82], [6.21, 1.79, 8.44], [7.8, 0.36, 9.85], [3.73, 7.98, 1.45], [2.55, 10.11, 5.6], [5.14, 1.05, 11.16], [2.89, 5.59, 2.84], [10.17, 8.06, 11.13], [8.12, 6.67, 1.59], [6.34, 4.87, 8.31], [4.62, 3.62, 9.88], [2.37, 1.46, 6.83], [9.67, 0.66, 2.15], [0.96, 0.91, 9.63], [1.45, 7.98, 3.72], [2.93, 4.33, 5.55], [9.23, 9.62, 6.25], [6.18, 7.61, 8.54], [3.61, 1.28, 9.12], [10.6, 10.33, 8.68], [9.8, 3.91, 5.99], [7.41, 2.27, 0.71], [2.32, 3.1, 2.97], [9.51, 3.74, 1.26], [5.28, 6.02, 1.87], [0.22, 0.12, 6.61], [3.49, 5.89, 8.24], [2.85, 5.12, 11.35], [5.13, 5.93, 6.21], [2.03, 3.64, 8.58], [5.29, 3.66, 4.07], [10.81, 3.02, 3.35], [1.09, 0.65, 3.75], [8.79, 1.17, 7.54], [8.63, 7.98, 4.12], [0.62, 1.58, 1.22], [0.65, 9.89, 1.51], [6.34, 8.16, 0.1], [4.24, 7.74, 4.27], [10.99, 2.45, 7.92], [6.22, 8.85, 2.78], [7.19, 10.68, 0.86], [1.05, 6.28, 9.75], [9.08, 9.22, 1.76], [10.32, 7.61, 8.38], [3.42, 8.21, 10.08]], "N": [[4.62, 5.67, 4.02], [6.35, 2.63, 2.5], [8.72, 0.69, 0.34], [1.38, 10.0, 3.52], [8.26, 7.58, 8.4], [2.14, 8.95, 0.22], [8.61, 10.49, 8.31], [8.1, 11.34, 5.86], [4.95, 4.82, 0.17], [0.96, 6.31, 2.64]]}}, "density": {"method": "The volume that VASP's r²SCAN gave after the learned potential's quench.", "known_error": "Against 31 measured amorphous metals it was 3% high on average, and its root-mean-square error in a change was 9%.", "g_per_cm3": 9.49}}